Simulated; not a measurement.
{"formula": "BiCdO2Cl", "space_group": "P2_1/m", "property": "relaxed structure and ground state", "method": {"name": "vdW-DF3-opt2", "program": "VASP 6.6.1", "in_general": "The crystal is relaxed with density functional theory in VASP, a plane-wave PAW code, using vdW-DF3-opt2, a nonlocal van der Waals functional, with spin. DFT starts from a learned potential's guess (PET-MAD or PET-OMat) where that lies near the starting structure, and from the starting structure too where the guess goes far. A few collinear magnetic orders are tried wherever a moment survives, and the relaxation keeps the starting symmetry unless such an order lowers it. All this is at 0 K, for perfectly ordered crystals, without zero-point energy, spin–orbit coupling or a Hubbard U. VASP gives the energies, forces and stresses, and our own optimiser moves the atoms and the cell, with the stress corrected for the finite cutoff.", "caveats": ["Spin–orbit coupling, which is left out, may narrow this gap. In our tests on 266 insulators with bismuth, pooled over methods from PBE and r²SCAN to hybrids and G₀W₀, it took 0.45 eV off the gap in the median, and up to 1.7."]}, "structure": {"cell": {"a": 6.089, "b": 4.184, "c": 7.576, "beta": 100.62}, "sites": [["Bi", "2e", 0.1938, 0.25, 0.404], ["Cd", "2e", 0.1583, 0.25, 0.9035], ["O", "2e", 0.9535, 0.25, 0.5925], ["O", "2e", 0.9873, 0.25, 0.1446], ["Cl", "2e", 0.5379, 0.25, 0.8103]], "relaxed_in": "vdW-DF3-opt2", "starting_structure": "a measured one from the Crystallography Open Database", "before_relaxation": {"space_group": "P2_1/m", "cell": {"a": 6.059, "b": 4.14, "c": 7.588, "beta": 101.53}, "sites": [["Bi", "2e", 0.1899, 0.25, 0.4046], ["Cd", "2e", 0.1637, 0.25, 0.9092], ["O", "2e", 0.945, 0.25, 0.6], ["O", "2e", 0.987, 0.25, 0.136], ["Cl", "2e", 0.536, 0.25, 0.8182]]}}, "values": {"volume_Å3_per_atom": 18.97, "density_g_per_cm3": 6.81, "formation_energy_eV_per_atom": -1.349, "band_gap_eV": 2.95, "least_direct_gap_eV": 3.08, "magnetic_order": "none"}, "measured": ["Measured at 293 K: a = 6.059 Å, b = 4.140 Å, c = 7.588 Å and β = 101.53° (Kirik et al., Acta Crystallographica C, 2001; COD 2012362). The relaxed volume is 1.7% larger. In the measured cell, the relaxed fractional coordinates put every atom within 0.09 Å of its measured place."], "notes_on_the_results": {"notes": ["Relaxed BiCdO₂Cl: space group P2_1/m, 10 atoms in the primitive cell, 18.97 Å³ per atom, 6.81 g/cm³", "Neighbours: Bi has 4 O (1 at 2.13, 1 at 2.23 and 2 at 2.28 Å) and 3 Cl (2 at 3.26 and 1 at 3.39 Å). Cd has 4 O (1 at 2.26, 2 at 2.28 and 1 at 2.45 Å) and 3 Cl (1 at 2.54 and 2 at 3.32 Å) [1 more Cl at 3.71 Å]. O1 has 3 Bi (1 at 2.23 and 2 at 2.28 Å) and 1 Cd at 2.45 Å. O2 has 1 Bi at 2.13 Å and 3 Cd (1 at 2.26 and 2 at 2.28 Å). Cl has 3 Cd (1 at 2.54 and 2 at 3.32 Å) and 3 Bi (2 at 3.26 and 1 at 3.39 Å). The shortest Cd–Cd distance is 3.36 Å, Bi–Cd 3.54 Å and Bi–Bi 3.65 Å.", "The strongest bonds, judged by their lengths, form layers, and the shortest contact between those is Bi–Cl at 3.26 Å. The longer bonds between the layers would make it count as three-dimensional if all were about 0.1 Å shorter, so calling it layered says little about how firmly the layers hold.", "Formation energy: −1.349 eV per atom, from rhombohedral Bi (space group R-3m), hcp Cd (space group P6_3/mmc), O₂ molecules and Cl₂ molecules.", "Magnetism: no moments survive from a start with parallel spins.", "Band gap (vdW-DF3-opt2): 2.95 eV, indirect, from a point near k = (0.28, 0, 0.26) to the zone-boundary point k = (0, 0, 0.5). The least direct gap is 3.08 eV, at the zone-boundary point k = (0, 0, 0.5). Spin–orbit coupling, which is left out, may narrow this gap. In our tests on 266 insulators with bismuth, pooled over methods from PBE and r²SCAN to hybrids and G₀W₀, it took 0.45 eV off the gap in the median, and up to 1.7. Here k is in the reciprocal axes of the conventional cell."]}, "run_times": {"this_calculation": ["VASP, vdW-DF3-opt2 single point (10 atoms, 24 k-points, spin-polarised, light settings): 43 s on 16 vCPUs (AMD EPYC).", "The learned potential PET-OMat, finite-difference Hessian to precondition DFT's relaxation, 2 runs (10 atoms): 12 to 13 s each on 4 vCPUs (Intel Xeon).", "VASP, vdW-DF3-opt2 relaxation, 2 runs (10 atoms): 2.0 min (24 k-points, 4 steps) and 4.2 min (100 k-points, 3 steps) on 16 vCPUs (AMD EPYC).", "VASP, vdW-DF3-opt2 single point with band energies (10 atoms, 48 k-points, bands at 222 k-points): 3.0 min on 16 vCPUs (AMD EPYC).", "Together these used 2.7 vCPU-hours."]}}